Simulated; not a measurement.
{"formula": "Fe5Ir3", "space_group": "Cmmm", "property": "electric field gradients and quadrupole couplings", "method": {"name": "r²SCAN", "program": "dft", "known_error": "These runs use the DFT code's usual PAW data, as the ground state did."}, "notes": ["The gradients are for atoms at rest. Vzz is the tensor's principal value of largest size. A coupling is the size of eQVzz/h, for the isotope's tabulated quadrupole moment Q (Stone, IAEA, INDC(NDS)-0833, 2021). A site's number counts its element's sites in the structure's order.", "Spin–orbit coupling is left out, which can move the gradients at and beside Ir. In our tests it moved some heavy elements' by next to nothing, and Bi's in Bi₂Se₃ by over half.", "The gradients are those of the magnetic state, whose order, uneven filling of the orbitals or slight distortion can give a site a gradient or an asymmetry that the structure's symmetry forbids. Where it makes a site's atoms differ, the largest is given. An NQR line leaves out the hyperfine field of that order, which would split it.", "The remaining notes are on the crystal's structure and ground state.", "r²SCAN puts the magnetic metals Cr, Fe and Co too low in energy beside many of their compounds, so one that has been made can seem unstable, most of all where that element is among its competing phases.", "The magnetic orders were compared without spin–orbit coupling, which is strong on Ir, and can change which is lowest.", "r²SCAN can give a metal moments that are too large, or that the real one lacks, and can choose the wrong order."], "caution": "Some of these results are doubtful; see the notes after them.", "structure": {"cell": {"a": 5.947, "b": 8.428, "c": 4.215}, "sites": [["Fe", "2a", 0, 0, 0], ["Fe", "4e", 0.25, 0.25, 0], ["Fe", "4h", 0.2424, 0, 0.5], ["Ir", "2b", 0.5, 0, 0], ["Ir", "4j", 0, 0.251, 0.5]], "relaxed_in": "r²SCAN", "starting_structure": "a calculated one from the Alexandria database"}, "values": {"sites": {"Fe1": {"Vzz_1e21_V_per_m2": 0.89, "asymmetry": 0.71}, "Fe2": {"Vzz_1e21_V_per_m2": -0.36, "asymmetry": 0.36}, "Fe3": {"Vzz_1e21_V_per_m2": 0.21, "asymmetry": 0.32}, "Ir1": {"Vzz_1e21_V_per_m2": -3.83, "asymmetry": 0.96, "Vzz_axis": "along a", "isotope": "191Ir", "quadrupole_coupling_size_MHz": 75.6, "highest_NQR_line_MHz": 43.3}, "Ir2": {"Vzz_1e21_V_per_m2": 2.6, "asymmetry": 0.17, "Vzz_axis": "along a", "isotope": "191Ir", "quadrupole_coupling_size_MHz": 51.4, "highest_NQR_line_MHz": 25.8}}}, "ground_state": {"method": "r²SCAN", "program": "dft", "energy_above_hull_meV_per_atom": 11, "magnetic_order": "ferromagnetic"}, "notes_on_the_results": {"notes": ["By Löwdin's projections in the DFT code, Ir1's d orbitals hold 8.16 electrons, and dxy + dx²−y² − (dxz + dyz)/2 − dz² is −0.04, with z along the axis of Vzz; Ir2's d orbitals hold 8.15 electrons, and dxy + dx²−y² − (dxz + dyz)/2 − dz² is +0.03, with z along the axis of Vzz. These counts move charge from anions to cations, so they compare only between sites with like neighbours, and to about 0.03 electron. A positive imbalance makes Vzz more positive, but uneven p orbitals, which aren't counted, often outweigh it.", "The gradient at Ir1 and Ir2 is less sure than the known error says.", "At Fe1, Fe2 and Fe3, a coarser mesh of k-points may change the gradient by up to a quarter, or by 0.04 × 10²¹ V/m² where it is small.", "Where the asymmetry is near 1, Vzz's sign and axis say little.", "The remaining notes are on the crystal's structure and ground state.", "The crystal's relaxation moved far from the starting structure."]}, "run_times": {"this_property": ["r²SCAN single point with electric field gradients (8 atoms, 3,920 k-points, spin-polarised): 2.8 min on 16 vCPUs (Intel Xeon).", "r²SCAN single point with electric field gradients on a coarser k-mesh as a check (8 atoms, 1,728 k-points, spin-polarised): 72 s on 16 vCPUs (Intel Xeon).", "r²SCAN single point (8 atoms, 900 k-points, spin-polarised): 42 s on 16 vCPUs (AMD EPYC).", "Together these used 75 vCPU-minutes."]}}